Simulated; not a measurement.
{"material": "amorphous Hf₉₁Zr₉ oxynitride with 46% N", "nominal_atomic_percent": {"Hf": 34.65, "N": 28.48, "O": 33.44, "Zr": 3.43}, "how_its_cells_were_made": "The learned potential PET-MAD-S 1.6 cooled 6 melts of about 98 atoms (starting temperature 4400 to 4500 K) at 96 to 300 K/ps, with its pressure corrected to DFT's, to 45% of their starting temperature, and then to 300 K in a few ps. VASP, in r²SCAN+rVV10 without spin, then relaxed each glass's atoms and volume at 0 K. Springs kept the hot anions from pairing. So fast a quench leaves more disorder than a real glass has, and the composition may really crystallise or unmix.", "cell": "Number 6 of 6. One cell's values scatter about the glass's.", "atoms_in_the_cell": {"Hf": 35, "N": 28, "O": 34, "Zr": 3}, "structure": {"method": "A learned potential's quench, last relaxed in r²SCAN+rVV10 by our DFT code.", "cubic_cell_side_angstrom": 10.859, "positions_angstrom": {"Hf": [[7.13, 1.92, 2.88], [2.19, 9.72, 10.6], [7.96, 4.45, 5.69], [6.08, 5.36, 3.32], [8.64, 4.64, 0.39], [4.55, 8.53, 3.29], [2.21, 0.67, 3.75], [1.33, 8.15, 2.43], [6.96, 7.54, 1.12], [5.75, 3.13, 0.29], [2.82, 8.34, 5.83], [10.77, 3.11, 3.45], [5.17, 2.89, 5.6], [2.91, 2.94, 8.63], [1.25, 1.57, 0.53], [1.49, 6.92, 8.39], [9.32, 9.35, 8.14], [3.56, 3.58, 2.78], [10.6, 9.17, 5.24], [10.25, 3.73, 8.1], [5.07, 0.54, 8.74], [4.59, 8.31, 8.87], [7.55, 6.14, 8.67], [1.52, 0.53, 7.51], [4.67, 10.8, 5.75], [0.94, 4.98, 0.6], [7.24, 2.73, 8.16], [6.89, 8.33, 6.38], [9.93, 8.17, 0.08], [1.99, 3.25, 5.74], [3.93, 6.31, 0.85], [9.57, 6.36, 2.69], [4.72, 10.84, 1.33], [8.15, 0.93, 5.62], [10.61, 6.12, 5.85]], "N": [[5.28, 6.93, 2.32], [3.49, 1.19, 7.63], [6.14, 1.5, 6.92], [10.19, 4.39, 1.86], [0.94, 7.77, 6.44], [0.46, 9.48, 0.96], [9.05, 10.02, 10.01], [3.64, 3.99, 7.01], [7.69, 5.73, 2.01], [1.71, 2.45, 2.49], [4.91, 4.51, 1.43], [6.72, 3.48, 4.26], [5.26, 1.87, 1.84], [8.31, 6.66, 10.49], [5.28, 9.68, 7.55], [2.76, 7.83, 3.95], [8.74, 2.69, 6.7], [0.23, 6.82, 1.23], [3.61, 2.03, 4.65], [8.79, 8.37, 1.9], [1.08, 2.57, 7.55], [4.41, 10.07, 10.21], [1.44, 0.48, 9.6], [4.27, 4.73, 4.43], [5.19, 8.77, 5.2], [2.55, 10.35, 5.75], [8.98, 5.39, 7.34], [0.68, 4.47, 4.82]], "O": [[7.79, 8.1, 8.25], [3.01, 8.21, 1.23], [7.9, 0.35, 1.71], [2.56, 8.64, 8.92], [7.92, 10.19, 6.78], [6.59, 6.21, 5.19], [6.31, 4.27, 7.01], [2.65, 0.27, 1.28], [7.01, 4.29, 9.69], [9.14, 10.34, 4.36], [10.79, 7.46, 3.96], [7.69, 2.92, 1.06], [4.03, 10.53, 3.31], [10.33, 4.72, 9.96], [5.9, 9.32, 1.76], [9.07, 8.01, 5.95], [10.24, 1.23, 1.12], [5.38, 7.13, 10.41], [10.62, 10.4, 6.92], [0.87, 1.69, 4.91], [10.69, 7.95, 9.01], [6.75, 1.37, 9.74], [2.49, 5.18, 1.93], [0.77, 5.27, 7.51], [4.48, 2.47, 9.78], [5.87, 6.9, 7.64], [9.15, 5.44, 4.47], [2.39, 6.05, 10.11], [3.41, 6.96, 7.34], [0.7, 9.98, 3.49], [6.46, 0.73, 4.46], [9.1, 2.51, 9.35], [1.78, 3.26, 10.45], [9.03, 2.03, 3.81]], "Zr": [[4.69, 5.66, 6.35], [8.59, 1.0, 10.69], [9.63, 10.27, 2.34]]}}, "density": {"method": "The volume that VASP's r²SCAN+rVV10 gave after the learned potential's quench.", "known_error": "It was 4% from the measured density (root mean square) in 45 oxide glasses and dense films.", "g_per_cm3": 9.67}, "thermal_conductivity": {"method": "Calculated by the harmonic theory of Allen and Feldman, in r²SCAN+rVV10 without spin, by our plane-wave PAW DFT code. That relaxed the cell's atoms again at its volume, to 0.003 eV/Å, and found its force constants by perturbation theory, at 500 eV and Γ. They were interpolated to 4×4×4 wavevectors, with the long-ranged forces of the Born charges. A mode's diffusivity sums its couplings to the others by the heat flux, and we gave that sum's delta function a Gaussian's standard deviation of 1.1 meV, which is four spacings of the lower half of the modes. The modes have Bose–Einstein statistics, and the structure is frozen at every temperature. Anharmonicity, the long free paths of sound waves, any electrons' heat and a film's interfaces are left out.", "known_error": "It usually reads low, and it failed its check on films. For about 55 bulk oxide glasses at room temperature, it gave a median 0.8 of the measured value, and 0.65 to 1.1 for eight in ten. About a quarter of those were measured as diffusivities, which we multiplied by our own heat capacities. For 19 oxide and nitride films the median was 0.8 too, but that range was 0.5 to 1.6, and it predicted the changes between one laboratory's films no better than assuming none. In–Zn and In–Ga–Zn oxides read 0.45 to 0.75, and no oxide of Hf or Zr could be checked. Other temperatures are nearly unchecked, and the cold values can be much lower still, as Si₃N₄'s was at 100 K.", "at_300_k_w_per_m_k": 0.829, "along_x_y_and_z_at_300_k_w_per_m_k": [0.833, 0.775, 0.88], "by_temperature_w_per_m_k": {"100 K": 0.41, "150 K": 0.563, "200 K": 0.681, "250 K": 0.767, "300 K": 0.829, "400 K": 0.907, "500 K": 0.95, "600 K": 0.976}}, "dielectric_response": {"method": "Perturbation theory in r²SCAN+rVV10 by our DFT code, on a shifted 2×2×2 mesh, with the ions' part from the harmonic modes at Γ. One soft mode can dominate that part in a cell.", "known_error": "These weren't themselves checked against measurements. In 356 oxide cells both constants were a median 2% above those of a method in VASP, whose static constant erred by about 25% against measured oxides. That one was 1.6 to 1.8 times too high for five of nine films with much La or Zr, and only 0.4 to 0.6 of the four highest measured constants, those of Nb₂O₅, SrTa₂O₆, LaLuO₃ and a bismuth borate.", "electronic_dielectric_constant": 5.99, "static_dielectric_constant": 27.5, "mean_born_charges_e": {"Hf": 4.93, "N": -3.33, "O": -2.8, "Zr": 5.2}}, "notes_on_the_results": {"remarks": ["3 of the 6 melts showed Bragg peaks at first, and ended amorphous only when cooled again, faster."]}, "run_times": ["r²SCAN+rVV10 relaxation, perturbation theory with a field and Allen–Feldman sums in our DFT code (100 atoms): 973 s on 16 vCPUs (AMD EPYC)."]}